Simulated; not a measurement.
{"fragment": "Al(N(CH3)2)2Cl", "formula": "AlC4H12N2Cl", "face": "θ-CuAl₂(101)", "about": "Part of a network of reactions for the thermal atomic layer deposition of CuAl2 on itself. The slab was cut from the crystal at rev-vdW-DF2's lattice (a = 6.044, c = 4.870 Å), and is 6.3 Å thick, with its lowest 42% of atoms held and Al and Cu outermost. In rev-vdW-DF2 its surface energy is 20% above that of the lowest face that was tried, (001), at chemical potentials midway between those of the film's equilibria with its two neighbouring solids. In rev-vdW-DF2's tests of this slab with Cl, CO and an adatom, a finer k-mesh than the energies' moved an energy of adsorption by up to 0.03 eV (2.5%), a wider cell (where the site was the same) by 0.01 eV (1.1%), and more held layers by 0.11 eV (10.4%), where the percentages are of those energies' mean size. By rev-vdW-DF2's static energies this ending would take up more Al even at the film's Al-poor limit, so a lone fragment here binds to a face that would probably be partly covered. The film is taken to be this form of the crystal, though it may grow in another, or be amorphous.", "method": "Plane-wave PAW DFT. rev-vdW-DF2 made the structures and vibrations, from starts that learned potentials proposed, and r²SCAN+rVV10, optB88-vdW and RPBE are single points on those structures. optB88-vdW is close kin to rev-vdW-DF2, so their agreement shows little, and RPBE has no dispersion, so it binds large fragments too weakly. A star marks what is adsorbed. Each fragment is alone in its cell on a clean face, where a film that grows is crowded and rough. Energies are electronic, with no zero-point energy unless they say so. The slab is Al48Cu24, with its lowest 30 atoms held, in a cell of 1.41 nm² by 22.5 Å, with a dipole correction. Its k-mesh is 2×2 shifted for structures and 3×3 shifted for energies, which are extrapolated from a Gaussian smearing of 0.2 eV. Each energy had a search for lower electronic states. rev-vdW-DF2's also tested for a magnet, and the other methods have spin only where it found one. Free molecules and solids were relaxed in rev-vdW-DF2 too, in cells and meshes of their own, and each method has one cutoff for them and the slab. Atoms count as bonded within 1.22 times the sum of their covalent radii plus 0.1 Å, and hollows of different stacking aren't told apart. Wavenumbers are with the slab held still, so by the reduced mass the stretch of a bond to one of its atoms is too low, by up to about half where that atom is much the lighter.", "search": "The learned potential PET-MAD relaxed 112 starts, which were made by docking it at random sites. It then tried 96 changes to the lowest. Another learned potential relaxed 144 more starts. DFT relaxed 5 of the proposed structures.", "known_errors": ["Against 9 binding energies of H, O and small molecules on Ru, Rh and Ir, derived from measurements, the mean absolute error was 0.33 eV (29% of the mean size) in rev-vdW-DF2, 0.49 (43%) in r²SCAN+rVV10, 0.33 (29%) in optB88-vdW and 0.29 (25%) in RPBE. In rev-vdW-DF2, all of them were too strong. RPBE's error is mostly that of NH₃ and two alkanes, which it binds too weakly or not at all. In rev-vdW-DF2, 7 differences between them of over 0.2 eV (0.61 on average) were 25% off, and 100% had the right sign. So rev-vdW-DF2 missed our pass mark (0.2 eV and 25%, with differences under 50% off and 85% right in sign). Trends between faces are barely tested. No measured case had a halogen, a precursor or a large ligand, or was on Mo or a compound.", "In all 26 whole reactions that were checked against tabulated enthalpies (of metal halides, carbonyls and RuO₄), all four methods put the way from the gaseous precursor to the film too far uphill, by a mean 1.6 to 1.9 eV a molecule (47% to 57% of the mean size). Their spread doesn't show this error, and how it's shared among the steps is unknown.", "A random 75 early fragments were searched again, about three times as hard and from another seed. In rev-vdW-DF2 that found a state over 0.1 eV lower (3% of a mean formation energy) in 6 of them, by at most 0.8 eV. The larger ones among them had had about 50 to 65 starts on PET-MAD, where later ones have 112."], "first_starts_that_became_something_else_on_PET-MAD": {"Al(N(CH3)2)2* + Cl*": 1}, "adsorption_energy_eV": {"reaction": "Al(N(CH3)2)2Cl(g) → Al(N(CH3)2)2Cl*", "rev-vdW-DF2": -2.47, "r²SCAN+rVV10": -2.8, "optB88-vdW": -2.55, "RPBE": -0.9, "range": "1.90 eV, 87% of their mean size (0.33 eV without RPBE)", "signs": "agree"}, "formation_energy_eV": {"reaction": "Al(solid) + 4 CH4(g) + 2 NH3(g) + HCl(g) → Al(N(CH3)2)2Cl* + 5.5 H2(g)", "rev-vdW-DF2": -0.28, "r²SCAN+rVV10": -0.16, "optB88-vdW": -0.68, "RPBE": 2.29, "range": "2.97 eV, 348% of their mean size (0.52 eV without RPBE)", "signs": "differ, but only by RPBE's"}, "desorption": {"about": "Whole, by detailed balance with an ideal gas, assuming that every collision sticks with no barrier, on 15 sites a nm². It may react sooner. The adsorbate's atoms vibrate harmonically on a rigid slab, with imaginary modes and those under 50 cm⁻¹ raised to that, which understates the entropy of what is loosely bound.", "°C": [200, 300, 400], "rev-vdW-DF2_zero_point_change_on_adsorbing_eV": 0.05, "free_energy_of_adsorption_at_10_Pa_eV": {"rev-vdW-DF2": [-0.9, -0.59, -0.28], "r²SCAN+rVV10": [-1.24, -0.92, -0.61], "optB88-vdW": [-0.98, -0.67, -0.35], "RPBE": [0.66, 0.98, 1.29]}, "log10_rate_constant_per_s": {"rev-vdW-DF2": [-5.8, -1.4, 1.7], "r²SCAN+rVV10": [-9.3, -4.3, -0.8], "optB88-vdW": [-6.6, -2.1, 1.1], "RPBE": [10.9, 12.4, 13.4], "range": [20.2, 16.7, 14.2], "range_without_RPBE": [3.5, 2.9, 2.5]}}, "in_rev-vdW-DF2": {"bonded": "Al to 2 Al and 1 Cu; N to 1 Al (×2)", "bonds_to_the_slab_Å": {"Al1–Cu(s)": [2.39], "Al1–Al(s)": [2.84, 2.96], "N6–Al(s)": [1.99], "N15–Al(s)": [2.08]}, "own_bonds_Å": {"Al1–N6": 2.0, "C2–N6": 1.49, "N6–C7": 1.48, "Al1–N15": 1.95, "C11–N15": 1.49, "N15–C16": 1.48, "Al1–Cl20": 2.15}, "bader_charge_e": -0.39, "bader_charges_e": {"Al1": 2.21, "C2": 0.27, "N6": -1.5, "C7": 0.29, "C11": 0.27, "N15": -1.49, "C16": 0.29, "Cl20": -0.82}, "work_function_eV": {"clean": 4.6, "with_it": 4.2}, "d_band_centre_of_the_bonded_atoms_when_clean_eV": -3.3, "largest_move_of_a_slab_atom_Å": 0.59, "wavenumbers_cm-1": "52 55 67 87 146 151 158 187 192 194 199 212 246 259 271 282 319 357 370 434 451 482 506 543 869 876 1009 1012 1071 1077 1078 1085 1133 1140 1195 1202 1379 1387 1405 1411 1414 1420 1426 1430 1434 1445 1453 1460 2885 2902 2906 2909 2945 2961 2967 2976 2978 2997 2999 3028", "poses_and_their_eV_above_it_on_the_structures_mesh": [["Al to 2 Al and 1 Cu; N to 1 Al (×2)", 0.0], ["Al to 1 Al and 1 Cu; N to 1 Al (×2)", 0.04], ["Al to 2 Al and 1 Cu; N to 1 Al (×2)", 0.04], ["Al to 2 Al and 1 Cu; N to 1 Al (×2)", 0.14], ["Al to 3 Al and 1 Cu; N to 1 Al (×2)", 0.19]], "structure_Å": "Al1 0.00 0.00 1.91; C2 0.21 -2.79 2.50; H3 0.64 -3.78 2.23; H4 0.18 -2.69 3.59; H5 -0.82 -2.75 2.12; N6 1.04 -1.70 1.90; C7 2.40 -1.78 2.49; H8 2.38 -1.49 3.55; H9 2.78 -2.81 2.41; H10 3.09 -1.13 1.94; C11 0.34 2.76 2.46; H12 -0.64 2.82 1.97; H13 0.89 3.69 2.26; H14 0.17 2.66 3.55; N15 1.12 1.59 1.95; C16 2.37 1.55 2.74; H17 2.86 2.54 2.74; H18 3.08 0.83 2.31; H19 2.16 1.26 3.79; Cl20 -1.21 -0.02 3.69; Al(s) 1.33 1.69 -0.12; Cu(s) -0.70 0.03 -0.37; Al(s) 0.96 -1.77 -0.09"}, "run_times": ["a search for a fragment's poses with the learned potential PET-MAD (92 atoms): 959 s on 16 vCPUs (Intel Xeon).", "relaxations with a learned potential, and not DFT (92 atoms): 26 s on one shared H100.", "rev-vdW-DF2 relaxation of a slab, 6 runs (72 to 92 atoms): 53 to 250 s each on 16 vCPUs (AMD EPYC, Intel Xeon).", "rev-vdW-DF2 single point on a slab, with a search for lower electronic states, 4 runs (72 to 92 atoms): 18 to 360 s each on 16 vCPUs (AMD EPYC, Intel Xeon).", "r²SCAN+rVV10 single point on a slab, with a search for lower electronic states, 2 runs (72 to 92 atoms): 152 to 283 s each on 16 vCPUs (Intel Xeon).", "optB88-vdW single point on a slab, with a search for lower electronic states, 2 runs (72 to 92 atoms): 28 to 48 s each on 16 vCPUs (AMD EPYC).", "RPBE single point on a slab, with a search for lower electronic states, 2 runs (72 to 92 atoms): 21 to 88 s each on 16 vCPUs (AMD EPYC, Intel Xeon).", "rev-vdW-DF2 force constants of an adsorbate by finite differences in the DFT code, 4 runs (92 atoms): 331 to 1,099 s each on 16 vCPUs (AMD EPYC, Intel Xeon)."]}